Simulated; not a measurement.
{"material": "amorphous Al₆₃P₃₀Si₇ oxide", "nominal_atomic_percent": {"Al": 22.22, "O": 64.73, "P": 10.58, "Si": 2.47}, "how_its_cells_were_made": "The learned potential PET-MAD-S 1.6 cooled 6 melts of about 100 atoms (starting temperature 3600 to 4100 K) at 79 to 90 K/ps, with its pressure corrected to DFT's, to 45% of their starting temperature, and then to 300 K in a few ps. VASP, in r²SCAN+rVV10 without spin, then relaxed each glass's atoms and volume at 0 K. Springs kept the hot anions from pairing. So fast a quench leaves more disorder than a real glass has, and the composition may really crystallise or unmix.", "cell": "Number 2 of 6. One cell's values scatter about the glass's.", "atoms_in_the_cell": {"Al": 22, "O": 64, "P": 10, "Si": 3}, "structure": {"method": "A learned potential's quench, last relaxed in r²SCAN+rVV10 by our DFT code.", "cubic_cell_side_angstrom": 10.542, "positions_angstrom": {"Al": [[1.99, 5.69, 7.49], [10.21, 1.86, 2.92], [7.97, 3.66, 2.81], [2.1, 4.74, 1.63], [10.31, 7.6, 5.9], [9.84, 9.75, 4.32], [7.34, 9.07, 2.66], [8.08, 6.68, 4.49], [7.75, 6.04, 1.5], [5.15, 8.66, 3.7], [2.05, 10.31, 9.84], [8.93, 2.57, 0.05], [5.19, 10.03, 6.32], [2.38, 8.86, 4.65], [7.17, 4.4, 9.87], [4.7, 0.12, 1.28], [2.42, 3.17, 5.6], [0.51, 8.25, 8.46], [0.09, 4.62, 4.27], [4.79, 6.93, 7.49], [6.79, 7.73, 10.24], [9.88, 2.14, 5.77]], "O": [[10.42, 7.33, 9.82], [3.09, 3.28, 1.69], [6.84, 9.47, 6.75], [1.05, 5.39, 0.34], [7.35, 6.08, 10.26], [9.56, 6.34, 1.42], [9.19, 4.11, 9.48], [7.54, 8.91, 9.27], [5.91, 0.55, 4.93], [6.85, 4.42, 8.02], [7.34, 5.62, 5.77], [2.45, 7.1, 4.59], [3.93, 0.49, 6.92], [10.1, 1.7, 9.5], [7.92, 4.01, 1.06], [0.44, 10.04, 8.82], [7.95, 5.45, 3.21], [5.52, 3.74, 10.28], [6.98, 2.29, 3.44], [7.37, 2.35, 9.65], [4.64, 6.57, 5.73], [5.08, 1.83, 8.71], [8.01, 10.47, 3.64], [2.3, 8.58, 9.23], [2.52, 1.24, 9.11], [0.75, 9.05, 5.27], [9.22, 1.79, 1.54], [2.14, 9.3, 2.96], [9.01, 8.24, 4.79], [3.87, 9.93, 10.42], [2.66, 5.01, 5.76], [9.43, 8.42, 7.4], [5.7, 1.32, 0.56], [10.28, 0.91, 4.42], [3.49, 6.07, 8.18], [4.26, 7.59, 2.67], [3.43, 5.8, 1.26], [4.51, 8.66, 7.83], [10.19, 9.34, 2.59], [8.91, 5.76, 7.71], [3.13, 2.53, 4.14], [5.03, 7.67, 10.13], [3.09, 2.92, 7.15], [4.11, 9.2, 5.0], [1.33, 1.82, 2.51], [6.72, 7.92, 3.92], [1.14, 7.65, 1.42], [9.94, 6.02, 5.09], [4.08, 5.34, 3.67], [3.62, 0.93, 2.33], [8.13, 1.59, 5.56], [0.65, 4.67, 8.05], [5.7, 9.75, 2.38], [9.26, 3.38, 7.04], [8.69, 0.26, 8.05], [0.71, 3.31, 5.38], [1.2, 10.1, 0.81], [1.05, 7.16, 7.15], [0.19, 1.21, 7.06], [6.55, 6.83, 7.74], [5.86, 5.75, 1.89], [7.5, 7.95, 1.35], [9.5, 3.36, 3.65], [1.27, 4.89, 3.09]], "P": [[5.84, 2.29, 9.96], [2.8, 2.15, 2.68], [9.7, 4.39, 8.05], [7.36, 5.62, 7.27], [3.47, 6.04, 4.92], [1.02, 9.14, 1.95], [0.2, 6.63, 0.58], [10.11, 0.73, 8.35], [4.49, 6.15, 2.25], [7.22, 1.13, 4.43]], "Si": [[3.58, 1.63, 7.97], [8.03, 9.29, 7.81], [3.96, 8.6, 9.39]]}}, "density": {"method": "The volume that VASP's r²SCAN+rVV10 gave after the learned potential's quench.", "known_error": "It was 4% from the measured density (root mean square) in 45 oxide glasses and dense films.", "g_per_cm3": 2.85}, "thermal_conductivity": {"method": "Calculated by the harmonic theory of Allen and Feldman, in r²SCAN+rVV10 without spin, by our plane-wave PAW DFT code. That relaxed the cell's atoms again at its volume, to 0.003 eV/Å, and found its force constants by perturbation theory, at 500 eV and Γ. They were interpolated to 4×4×4 wavevectors, with the long-ranged forces of the Born charges. A mode's diffusivity sums its couplings to the others by the heat flux, and we gave that sum's delta function a Gaussian's standard deviation of 1.6 meV, which is four spacings of the lower half of the modes. The modes have Bose–Einstein statistics, and the structure is frozen at every temperature. Anharmonicity, the long free paths of sound waves, any electrons' heat and a film's interfaces are left out.", "known_error": "It usually reads low, and it failed its check on films. For about 55 bulk oxide glasses at room temperature, it gave a median 0.8 of the measured value, and 0.65 to 1.1 for eight in ten. About a quarter of those were measured as diffusivities, which we multiplied by our own heat capacities. For 19 oxide and nitride films the median was 0.8 too, but that range was 0.5 to 1.6, and it predicted the changes between one laboratory's films no better than assuming none. In–Zn and In–Ga–Zn oxides read 0.45 to 0.75, and no oxide of Hf or Zr could be checked. Other temperatures are nearly unchecked, and the cold values can be much lower still, as Si₃N₄'s was at 100 K.", "at_300_k_w_per_m_k": 1.06, "along_x_y_and_z_at_300_k_w_per_m_k": [1.06, 1.08, 1.04], "by_temperature_w_per_m_k": {"100 K": 0.462, "150 K": 0.685, "200 K": 0.85, "250 K": 0.971, "300 K": 1.06, "400 K": 1.18, "500 K": 1.25, "600 K": 1.29}}, "dielectric_response": {"method": "Perturbation theory in r²SCAN+rVV10 by our DFT code, on a shifted 2×2×2 mesh, with the ions' part from the harmonic modes at Γ. One soft mode can dominate that part in a cell.", "known_error": "These weren't themselves checked against measurements. In 356 oxide cells both constants were a median 2% above those of a method in VASP, whose static constant erred by about 25% against measured oxides. That one was 1.6 to 1.8 times too high for five of nine films with much La or Zr, and only 0.4 to 0.6 of the four highest measured constants, those of Nb₂O₅, SrTa₂O₆, LaLuO₃ and a bismuth borate.", "electronic_dielectric_constant": 2.54, "static_dielectric_constant": 6.42, "mean_born_charges_e": {"Al": 2.83, "O": -1.68, "P": 3.54, "Si": 3.22}}, "run_times": ["r²SCAN+rVV10 relaxation, perturbation theory with a field and Allen–Feldman sums in our DFT code (99 atoms): 326 s on 16 vCPUs (AMD EPYC)."]}